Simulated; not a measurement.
{"formula": "BaLaPt4Ge4", "space_group": "Pm", "property": "Bader charges", "method": {"name": "r²SCAN, with Bader's analysis of the density", "program": "our DFT code", "known_error": "In our tests on over 100 crystals, our DFT code's and VASP's mean charges of an element differed by 0.01 e in the median, and by about 0.3 e at most, in perchlorates, where our DFT code's match a calculation with all the electrons."}, "notes": ["Sites are numbered by element in the order of the structure's list, and are given only where an element's atoms differ by 0.05 e or more.", "A Bader charge is not an oxidation state: in a salt it's usually smaller, and in an alloy it also counts how the atoms share the space.", "Our own script averages the atoms' charges, and gives any maximum of the density on a bond between two like atoms of a non-metal or metalloid to those atoms.", "Electrons between the atoms, as in an electride, count as an atom's unless the density has a maximum there.", "The values leave out spin–orbit coupling."], "structure": {"cell": {"a": 4.513, "b": 4.481, "c": 10.012, "beta": 90.65}, "sites": [["Ba", "1a", 0, 0, 0], ["La", "1b", 0.5025, 0.5, 0.4909], ["Pt", "1a", 0.0086, 0, 0.373], ["Pt", "1a", 0.5396, 0, 0.741], ["Pt", "1b", 0.4971, 0.5, 0.1336], ["Pt", "1b", 0.9627, 0.5, 0.7354], ["Ge", "1a", 0.0323, 0, 0.6223], ["Ge", "1a", 0.5063, 0, 0.2524], ["Ge", "1b", 0.4768, 0.5, 0.8631], ["Ge", "1b", 0.9992, 0.5, 0.2512]], "relaxed_in": "r²SCAN", "starting_structure": "a calculated one, made by putting other elements into a structure from the Materials Project or the Crystallography Open Database and relaxing it with the learned potential PET-OMat"}, "values": {"mean_charges_e": {"Ba": 1.29, "La": 1.68, "Pt": -1.02, "Ge": 0.28}, "charges_of_unlike_sites_e": {"Pt1": -1.26, "Pt2": -0.87, "Pt3": -1.1, "Pt4": -0.87, "Ge1": 0.34, "Ge2": 0.27, "Ge3": 0.25, "Ge4": 0.27}, "mean_basin_volumes_Å3": {"Ba": 23.4, "La": 21.0, "Pt": 23.3, "Ge": 16.2}}, "ground_state": {"method": "r²SCAN", "program": "our DFT code", "energy_above_hull_meV_per_atom": 31, "magnetic_order": "none"}, "run_times": {"this_property": ["Our DFT code, r²SCAN single point with Bader charges (10 atoms, 432 k-points): 28 s on 16 vCPUs (AMD EPYC)."]}}